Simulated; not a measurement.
{"formula": "Ba2Rh2Sn3", "space_group": "C2/m", "property": "Bader charges", "method": {"name": "r²SCAN, with Bader's analysis of the density", "program": "our DFT code", "known_error": "In our tests on over 100 crystals, our DFT code's and VASP's mean charges of an element differed by 0.01 e in the median, and by about 0.3 e at most, in perchlorates, where our DFT code's match a calculation with all the electrons."}, "notes": ["Sites are numbered by element in the order of the structure's list, and are given only where an element's atoms differ by 0.05 e or more.", "A Bader charge is not an oxidation state: in a salt it's usually smaller, and in an alloy it also counts how the atoms share the space.", "Our own script averages the atoms' charges, and gives any maximum of the density on a bond between two like atoms of a non-metal or metalloid to those atoms.", "Electrons between the atoms, as in an electride, count as an atom's unless the density has a maximum there.", "The values leave out spin–orbit coupling."], "structure": {"cell": {"a": 12.216, "b": 4.361, "c": 8.184, "beta": 121.31}, "sites": [["Ba", "4i", 0.3625, 0, 0.2331], ["Rh", "4i", 0.3759, 0, 0.7903], ["Sn", "2a", 0, 0, 0], ["Sn", "4i", 0.1492, 0, 0.4415]], "relaxed_in": "r²SCAN", "starting_structure": "a calculated one from the Alexandria database"}, "values": {"mean_charges_e": {"Ba": 1.18, "Rh": -0.97, "Sn": -0.14}, "charges_of_unlike_sites_e": {"Sn1": -0.09, "Sn2": -0.17}, "mean_basin_volumes_Å3": {"Ba": 28.3, "Rh": 24.3, "Sn": 27.0}}, "ground_state": {"method": "r²SCAN", "program": "our DFT code", "energy_above_hull_meV_per_atom": 89, "magnetic_order": "none"}, "run_times": {"this_property": ["Our DFT code, r²SCAN single point with Bader charges (7 atoms, 450 k-points): 21 s on 4 vCPUs (AMD EPYC)."]}}